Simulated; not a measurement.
{"formula": "Rb2CoF5", "space_group": "Pmmm", "property": "magnetic ground state among collinear orders", "method": {"name": "r²SCAN+U (U = 2.3 eV on Co)", "program": "dft", "known_error": "On oxides and halides with a U in our tests, it told rightly whether a magnet has a net moment or is an antiferromagnet in 158 of 184, missed measured ordered moments by 0.3 μB on average, and gave an order to 10 of 11 that really have none. Its competing phases and elements may have used any of our builds. Put on one zero, their energies agreed within 0.13 meV per atom in nine of ten, but about one magnetic run in fifty ended in another state."}, "notes": ["The moments are spins alone, and a site's is that within a sphere whose radius is about 0.4 of its atom's shortest bond.", "A label such as F2 counts that element's sites, in the structure's order.", "In our tests on five chlorides and bromides, the gap in r²SCAN with a U was up to 1.5 eV too narrow. We have tested no fluoride, whose gap may be several eV too narrow.", "With a U, an order of the d orbitals can distort a crystal far more than it really does."], "caution": "Some of these results are doubtful; see the notes after them.", "structure": {"cell": {"a": 3.946, "b": 6.106, "c": 6.199}, "sites": [["Rb", "1a", 0, 0, 0], ["Rb", "1g", 0, 0.5, 0.5], ["Co", "1d", 0.5, 0, 0.5], ["F", "1c", 0, 0, 0.5], ["F", "4v", 0.5, 0.2156, 0.2813]], "relaxed_in": "r²SCAN+U (U = 2.3 eV on Co)", "starting_structure": "a calculated one from the Alexandria database"}, "values": {"magnetic_order": "antiferromagnetic", "kind_of_order_is_decided_in_this_method": true, "net_moment_μB_per_formula_unit": 0.0, "site_moments_μB": {"Co": [3.11, -3.11], "F2": [0.12, -0.12]}, "list_of_orders": [{"order": "the ground state's order (spins opposed in all of the Co–Co pairs at 3.96 Å, all at 6.10 Å and all at 6.19 Å)", "energy_meV_per_magnetic_atom": -64}, {"order": "spins opposed in all of the Co–Co pairs at 3.96 Å, none at 6.10 Å and all at 6.19 Å", "energy_meV_per_magnetic_atom": -63}, {"order": "spins opposed in all of the Co–Co pairs at 3.96 Å, all at 6.10 Å and none at 6.19 Å", "energy_meV_per_magnetic_atom": -63}, {"order": "spins opposed in all of the Co–Co pairs at 3.96 Å, none at 6.10 Å and none at 6.19 Å", "energy_meV_per_magnetic_atom": -63}, {"order": "parallel spins", "energy_meV_per_magnetic_atom": 0}]}, "ground_state": {"method": "r²SCAN+U", "program": "dft", "energy_above_hull_meV_per_atom": 0}, "notes_on_the_results": {"notes": ["By their coarse meshes of k-points, the list's energies can be several meV off.", "The crystal's structure is within 0.1 Å of space group P4/mmm.", "The crystal's relaxation began in space group P4/mmm with 8 atoms in the primitive cell, and didn't keep that symmetry.", "Spins are opposed in all of the Co–Co pairs at 3.95 Å. The spins form alternating (111) layers, 2.9 Å apart. The pairs that F bridges at over 140° are Co–F–Co at 3.95 Å (180°), all opposed.", "This is the lowest state found from nine collinear starts. The list's distances and energies, per Co, are from rougher runs with fewer k-points, on the structure relaxed from parallel spins. With the two compared states relaxed and with the full k-points, this state lies 64 meV per Co below parallel spins. The list leaves out further states, from −0.5 up.", "The electrons with a U may settle in several states, and this is the lowest that a search found in this cell. The orbitals with a U have less symmetry than the starting structure, and the atoms were free to follow. A run that starts from free atoms' orbitals, with high parallel spins, ends instead in a metal. That lies 74 meV per atom above the lowest state that a search of the orbitals finds, with both on a starting guess that a learned potential had relaxed and DFT hadn't."]}}